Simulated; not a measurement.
{"formula": "Ti4Cu3Ga", "space_group": "R-3m", "property": "relaxed structure and formation energy", "method": {"name": "r²SCAN", "program": "dft", "known_error": "On alloys and other crystals with few anions or none in our tests, it missed measured formation enthalpies by 0.05 eV per atom and volumes by 1.5% on average. Its competing phases and elements may have used any of our builds. Put on one zero, their energies agreed within 0.13 meV per atom in nine of ten, but about one magnetic run in fifty ended in another state."}, "notes": ["The hull is built from a list of measured and predicted phases of these elements, in the same method. Most of those were relaxed by a learned potential and then loosely by DFT, which in a few left the potential's cell as it was.", "In our tests the cohesive energies of 22 transition metals missed by 0.4 eV per atom on average, and a compound carries its elements' errors in proportion.", "The states at the Fermi level are averaged over about 0.1 eV.", "A label such as Ti1 counts that element's sites, in the structure's order.", "The formation energy is relative to ω-Ti (lower in r²SCAN than its usual form), fcc Cu and α-Ga.", "Our list of phases has no other structure of this formula, so none was compared.", "r²SCAN can give a metal moments that are too large, or that the real one lacks, and can choose the wrong order."], "caution": "Some of these results are doubtful; see the notes after them.", "structure": {"cell": {"a": 4.368, "c": 21.343}, "sites": [["Ti", "6c", 0, 0, 0.1212], ["Ti", "6c", 0, 0, 0.3714], ["Cu", "3a", 0, 0, 0], ["Cu", "6c", 0, 0, 0.2469], ["Ga", "3b", 0, 0, 0.5]], "relaxed_in": "r²SCAN", "before_relaxation": {"source": "a calculated one from the Alexandria database", "space_group": "R-3m", "cell": {"a": 4.388, "c": 21.502}, "sites": [["Ti", "6c", 0, 0, 0.122], ["Ti", "6c", 0, 0, 0.372], ["Cu", "3a", 0, 0, 0], ["Cu", "6c", 0, 0, 0.2483], ["Ga", "3b", 0, 0, 0.5]]}}, "values": {"formation_energy_eV_per_atom": -0.192, "energy_above_hull_meV_per_atom": 70, "cohesive_energy_eV_per_atom": 4.35, "band_gap_eV": 0.0, "states_at_fermi_level_per_eV_per_atom": 0.8, "unenhanced_sommerfeld_coefficient_mJ_per_K2_per_mol_of_atoms": 1.88, "density_g_per_cm3": 6.38, "volume_Å3_per_atom": 14.69, "magnetic_order": "ferromagnetic", "kind_of_order_is_decided_in_this_method": false, "net_moment_μB_per_formula_unit": 2.93, "dimensions_of_bonding": 3, "is_polar": false, "nearest_neighbours_Å": {"Ti–Cu": 2.59, "Ti–Ga": 2.7}, "neighbours": {"Ti1": "5 Cu (1 at 2.59, 3 at 2.63 and 1 at 2.68 Å), 3 Ga at 2.70 Å and 6 Ti (3 at 3.08 and 3 at 3.18 Å)", "Ti2": "7 Cu (3 at 2.65, 1 at 2.66 and 3 at 2.72 Å), 1 Ga at 2.74 Å and 6 Ti (3 at 3.00 and 3 at 3.08 Å)", "Cu1": "8 Ti (2 at 2.59 and 6 at 2.65 Å) [cube]", "Cu2": "8 Ti at 2.63 to 2.72 Å and 3 Ga at 3.05 Å", "Ga": "8 Ti (6 at 2.70 and 2 at 2.74 Å) and 6 Cu at 3.05 Å"}, "shortest_distances_of_other_pairs_Å": {"Cu–Cu": 3.12}, "lowest_mixture_of_other_formulas": [{"formula": "Ti3Cu4", "space_group": "I4/mmm", "share_of_atoms": 0.583, "formation_energy_eV_per_atom": -0.14, "structure_is_from": "the Materials Project"}, {"formula": "Ti5Ga3", "space_group": "I4/mcm", "share_of_atoms": 0.333, "formation_energy_eV_per_atom": -0.507, "structure_is_from": "the Materials Project"}, {"formula": "TiCu", "space_group": "P4/nmm", "share_of_atoms": 0.083, "formation_energy_eV_per_atom": -0.143, "structure_is_from": "the Materials Project"}], "energy_above_that_mixture_meV_per_atom": 70}, "notes_on_the_results": {"notes": ["DFT reaches this structure both by itself and after a learned potential has taken the relaxation's first steps. No distortion of lower symmetry was looked for, except any that an order of spins or orbitals brings, so the crystal may be unstable against one.", "In a separate calculation of its elastic constants at 0 K, a strain lowered the structure's energy, so it came out mechanically unstable. These values are for it undistorted.", "The magnetic order is undecided, since the lowest states are too close to rank with confidence."]}, "run_times": {"relaxation_and_ground_state": ["The learned potential PET-MAD, first guess at the structure, which DFT may not use (8 atoms): 14 s on 4 vCPUs (AMD EPYC).", "r²SCAN single point, 8 runs (8 atoms): from 9 s (108 k-points, spin-polarised) to 61 s (392 k-points, spin-polarised, light settings) on 4 vCPUs (Intel Xeon), summing to 3.1 min.", "r²SCAN single point, 13 runs (spin-polarised): from 9 s to 50 s (both of those: 16 atoms, 196 k-points, light settings) on 16 vCPUs, summing to 4.1 min.", "r²SCAN relaxation, 3 runs (spin-polarised): from 18 s (16 atoms, 432 k-points, 5 steps) to 75 s (16 atoms, 168 k-points, 6 steps) on 16 vCPUs, summing to 2.1 min.", "r²SCAN relaxation (8 atoms, 108 k-points, spin-polarised, 4 steps): 22 s on 4 vCPUs (Intel Xeon).", "r²SCAN single point (8 atoms, 392 k-points, spin-polarised, light settings): 44 s on 4 vCPUs (Intel Xeon).", "r²SCAN single point, 2 runs (16 atoms, 196 k-points, spin-polarised, light settings): 47 to 74 s each on 16 vCPUs.", "r²SCAN single point with band energies (8 atoms, 864 k-points, bands at 180 k-points, spin-polarised): 31 s on 16 vCPUs (Intel Xeon).", "Together these used 2.6 vCPU-hours."]}}